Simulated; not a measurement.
{"formula": "K6HBr5", "space_group": "C2/m", "property": "refractive index and optical absorption", "method": {"name": "r²SCAN+rVV10 by independent particles, moved to HSE06's gap, without excitons, local fields, phonons or spin–orbit coupling", "program": "dft", "known_error": "In our tests on 54 crystals with direct gaps over 1.2 eV, it missed the refractive index measured below the gap by 3% on average, while Abbe numbers were about a quarter too high, and absorption near the edge was often only half the measured."}, "notes": ["The onsets rest on HSE06's gap, which is too narrow in such halides, and leave out excitons, which lower a real edge and so take back part of that error. In our tests on five, that gap lay from 1.5 eV under the measured edge of absorption to 0.3 above it.", "The remaining notes are on the crystal's structure and ground state.", "The gap in r²SCAN+rVV10 is typically 20 to 30% too narrow, by our tests."], "structure": {"cell": {"a": 7.888, "b": 13.649, "c": 7.876, "beta": 109.56}, "sites": [["K", "4i", 0.2343, 0, 0.7591], ["K", "8j", 0.2373, 0.1577, 0.2393], ["H", "2a", 0, 0, 0], ["Br", "2d", 0, 0.5, 0.5], ["Br", "4g", 0, 0.334, 0], ["Br", "4h", 0, 0.1715, 0.5]], "relaxed_in": "r²SCAN+rVV10", "starting_structure": "a calculated one from the Alexandria database"}, "values": {"refractive_index_at_long_wavelengths": 1.61, "electronic_permittivity": 2.6, "refractive_index_at_589_nm": 1.64, "birefringence_at_long_wavelengths": 0.0, "birefringence_at_589_nm": 0.0, "abbe_number": 32, "onset_of_direct_absorption_at_1_per_μm_eV": 4.96, "onset_above_band_gap_eV": 0.16, "onset_of_direct_absorption_at_10_per_μm_eV": 5.18, "direct_absorption_at_589_nm_per_μm": 0, "efficiency_of_an_ideal_solar_cell_0.5_μm_thick_by_direct_absorption_percent": 0.0}, "ground_state": {"method": "r²SCAN+rVV10", "program": "dft", "energy_above_hull_meV_per_atom": 18, "magnetic_order": "none"}, "notes_on_the_results": {"notes": ["Every transition is moved up by 0.57 eV, which makes the least direct gap 4.95 eV, as in HSE06. The band gap in HSE06 is 4.81 eV, and without phonons nothing is absorbed between the two.", "The transition across r²SCAN+rVV10's least direct gap, at Γ, is forbidden or nearly so: its Kane energy 2|p|²/m is under 0.01 eV. The first transition at that point whose mean Kane energy is 1 eV or more lies 1.26 eV higher.", "The polarisations' onsets lie close together: their spread, from where one reaches 1 per μm to where all do, is 0.01 eV.", "Up to 12 eV, the mean ε₂, smoothed by 0.1 eV, has peaks of 0.86 at 5.3 eV, 3.6 at 8.3 eV and 3.8 at 10.9 eV."]}, "run_times": {"this_property": ["HSE06 single point with band energies (12 atoms, 18 k-points, bands at 6 k-points): 23 s on 16 vCPUs (Intel Xeon).", "r²SCAN+rVV10 single point with independent-particle optics (12 atoms, 36 k-points, 114 bands, k·p interpolation between the k-points): 38 s on 4 vCPUs (Intel Xeon).", "r²SCAN+rVV10 single point with independent-particle optics (12 atoms, 36 k-points, 1 k-point for the optics, 33 empty bands): 28 s on 4 vCPUs (Intel Xeon).", "Together these used 11 vCPU-minutes."]}}